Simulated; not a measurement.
{"molecule": "AsH(OiPr)2", "what": "The cross section and rate for the ionisation of diisopropoxyarsine by electrons, with its polarisability, in the gas", "formula": "C6H15AsO2", "ligands": {"OiPr": "isopropoxo"}, "about": "Each species is calculated as one molecule in vacuum, in its lowest form found. Molecules are chosen to fill series, and some have never been made.", "series": ["The ions of MH(OiPr)2, in the gas", "The ions of AsHX2, in the gas", "The ions of AsH₃₋ₙ(OiPr)ₙ, in the gas"], "method": {"structure": "The lowest form found of the neutral, a singlet, from starts that the learned potential OrbMol-v2 proposed. It was relaxed in ωB97X-D3(BJ), in PySCF.", "cross_section": "The binary-encounter-Bethe (BEB) model of Kim and Rudd (Phys. Rev. A 50, 3954), a formula with no fitted constant, on the binding and kinetic energies of Hartree–Fock orbitals from PySCF 2.15.1. Those are in def2-TZVP. The level with the largest share (89%) of the orbital that ωB97X-D3(BJ)'s ion lacks is moved to ωB97M-V's vertical ionisation energy, as is any that lies above that, and the others keep Hartree–Fock's energies, which are often too deep. The rates depend strongly on those levels, so they're rougher than the peak. It's the total over all the ions that a collision gives, but leaves out excitation followed by autoionisation. Orbitals of like energies are listed together. Atoms beyond Ne have that basis uncontracted, and SBKJC core potentials, after Huo and Kim (Chem. Phys. Lett. 319, 576). Ionisation from those cores is left out.", "on_G₀W₀'s_levels": "The same sum, on ωB97X-D3(BJ)'s orbitals in that basis, with their binding energies from PySCF's G₀W₀ (density-fitted, by analytic continuation), and with no level moved. Each estimates a band of the photoelectron spectrum, without spin–orbit coupling, though beyond about 20 eV a real band often breaks up into satellites. Levels that DFT puts deeper than 40 eV only keep DFT's energies, and are marked so. A level's make-up is Löwdin's, in the free atoms' orbitals.", "dipole_and_polarisability": "ωB97M-V without its VV10 term, in PySCF, with all electrons in x2c-TZVPPall and diffuse functions. The polarisability is the electronic part alone, from the dipole in small static fields."}, "checks_against_measurements": ["On 13 measured peak cross sections of main-group molecules (etchants, CO2 and halides of Si, Ga, Ge and Sn), BEB on Hartree–Fock's levels is off by a mean of 1.54 Å² (20.6%), and it misses the limits that were set beforehand (20% in values, 50% in their differences, and 85% of those with the right sign). Its mean signed error is -9.8%, and its largest is 3.71 Å². Its differences between related molecules are 38% off, and 10 of the 11 that are clearly not zero have the right sign. On those 13, BEB on G₀W₀'s levels is off by 22.7%, and misses the limits too. On 7 more (alcohols, oxides of nitrogen and C2H2), which are too few to judge, the two are off by 12.5% and 20.6%, or 16.1% and 19.5% with a rough value for SiMe4.", "The rates, and the cross sections away from the peak, aren't checked.", "On 240 measured photoelectron bands up to 20 eV, of 50 small closed-shell molecules with no metal (matched in order), G₀W₀ is off by a mean of 0.24 eV (1.6%) and at most 1.0 eV, which passes the limit of 3% that was set beforehand. On 58 measured first bands of closed shells, many with heavy atoms, G₀W₀ is off by a mean of 0.15 eV (1.3%) and at most 0.5 eV, which passes the limit of 3% that was set beforehand. Radicals' aren't checked.", "On 16 measured polarisabilities (of hydrides, halides, three metallocenes and OsO4), ωB97M-V is off by a mean of 0.31 Å³ (3.6%), which passes the limit of 6% that was set beforehand, as do its trends. It had no case like this one, so this counts as unchecked."], "vertical_ionisation_energy_eV": {"ωB97M-V": 9.51, "PBE0-D3(BJ)": 9.29, "r²SCAN-D4": 9.05, "B2GP-PLYP-D3(BJ)": 9.5, "CCSD(T)": 9.59}, "Hartree–Fock_orbitals_[binding_eV,kinetic_eV,electrons]": [[10.2, 27.1, 2, "moved to the ionisation energy"], [11.8, 52.1, 4], [12.3, 41.2, 2], [12.8, 36.2, 2], [13.7, 34.6, 4], [14.0, 36.6, 2], [14.4, 33.0, 2], [14.5, 37.9, 2], [14.6, 28.1, 4], [14.8, 37.1, 2], [15.9, 32.7, 2], [16.5, 35.1, 4], [16.8, 33.2, 2], [17.3, 29.9, 2], [18.3, 35.1, 2], [20.8, 34.8, 2], [21.7, 38.7, 2], [22.7, 31.7, 2], [25.4, 35.1, 4], [28.3, 39.1, 4], [36.1, 69.1, 2], [36.8, 64.3, 2], [305.8, 435.9, 12], [559.2, 794.5, 4]], "BEB_cross_section_Å²": {"10 eV": 0.0788, "12 eV": 0.448, "15 eV": 1.95, "20 eV": 6.54, "30 eV": 13.8, "50 eV": 20.3, "70 eV": 21.9, "100 eV": 21.6, "200 eV": 17.4, "500 eV": 10.3, "1000 eV": 6.28}, "its_peak": {"eV": 79, "Å²": 22.0}, "BEB_rate_coefficient_for_Maxwellian_electrons_m³_per_s": {"kT = 2 eV": {"value": 3.4e-16, "with_the_methods'_highest_and_lowest_ionisation_energies": [3.3e-16, 4e-16]}, "kT = 3 eV": {"value": 3.1e-15, "with_the_methods'_highest_and_lowest_ionisation_energies": [3.1e-15, 3.4e-15]}, "kT = 5 eV": {"value": 2.3e-14, "with_the_methods'_highest_and_lowest_ionisation_energies": [2.3e-14, 2.4e-14]}, "kT = 10 eV": {"value": 1.4e-13, "with_the_methods'_highest_and_lowest_ionisation_energies": [1.3e-13, 1.4e-13]}}, "on_G₀W₀'s_levels": {"G₀W₀_levels_[binding_eV,kinetic_eV,electrons,make-up]": [[9.7, 33.4, 2, "42% As 4p, 27% O 2p"], [10.2, 59.2, 2, "69% O 2p, 21% C 2p"], [10.4, 54.2, 2, "62% O 2p"], [11.2, 43.1, 2, "33% C 2p, 31% O 2p"], [11.9, 37.4, 2, "42% C 2p, 30% H 1s"], [12.8, 34.3, 4, "56% C 2p, 32% H 1s"], [13.1, 41.6, 2, "39% C 2p, 30% O 2p"], [13.4, 35.1, 4, "40% C 2p, 30% H 1s"], [13.6, 34.9, 2, "42% C 2p, 25% O 2p"], [13.8, 28.5, 4, "57% C 2p, 36% H 1s"], [14.7, 32.8, 2, "59% C 2p"], [15.2, 34.1, 4, "52% C 2p"], [15.5, 31.4, 2, "59% C 2p, 20% H 1s"], [15.9, 28.2, 2, "46% C 2p, 24% H 1s"], [16.7, 35.3, 2, "43% C 2p, 31% O 2p"], [18.7, 36.4, 2, "32% C 2p, 27% H 1s"], [19.4, 39.9, 2, "27% H 1s, 26% C 2s"], [20.4, 31.7, 2, "33% As 4s, 26% O 2p"], [22.5, 35.9, 4, "48% C 2s, 32% H 1s"], [24.6, 40.1, 4, "52% C 2s, 20% H 1s"], [30.3, 68.9, 2, "64% O 2s"], [31.0, 63.0, 2, "60% O 2s"], [279.8, 435.5, 12, "99% C 1s", "DFT's"], [522.8, 793.8, 4, "100% O 1s", "DFT's"]], "BEB_cross_section_Å²": {"10 eV": 0.0344, "12 eV": 0.68, "15 eV": 2.94, "20 eV": 8.47, "30 eV": 16.7, "50 eV": 23.5, "70 eV": 25.0, "100 eV": 24.5, "200 eV": 19.5, "500 eV": 11.5, "1000 eV": 6.96}, "its_peak": {"eV": 76, "Å²": 25.1}, "BEB_rate_coefficient_for_Maxwellian_electrons_m³_per_s": {"kT = 2 eV": 4.7e-16, "kT = 3 eV": 4.2e-15, "kT = 5 eV": 3e-14, "kT = 10 eV": 1.7e-13}, "agreement": "Its first level, at 9.74 eV, is 2% above ωB97M-V's vertical ionisation energy. Its peak is 14% above that on Hartree–Fock's levels, and its rate at kT = 3 eV is 35% above theirs."}, "in_ωB97M-V": {"dipole_moment_D": 0.54, "mean_polarisability_Å³": 17.2}, "atoms_in_ωB97X-D3(BJ)_Å": "As 0.000 0.000 0.000; H -1.123 1.034 -0.133; C -0.147 -3.002 1.684; C -0.702 -2.635 0.311; C -1.852 -3.535 -0.116; O -1.194 -1.287 0.316; H 0.211 -4.043 1.693; H 0.691 -2.343 1.959; H -0.934 -2.896 2.448; H 0.113 -2.716 -0.435; H -2.682 -3.453 0.603; H -1.529 -4.587 -0.159; H -2.225 -3.240 -1.108; C -0.636 2.329 2.613; C -0.474 0.814 2.618; C -0.015 0.279 3.966; O 0.512 0.435 1.640; H -1.399 2.642 3.344; H -0.948 2.689 1.620; H 0.319 2.812 2.873; H -1.436 0.338 2.355; H 0.966 0.706 4.230; H -0.736 0.545 4.755; H 0.081 -0.816 3.935", "run_times": ["ωB97X-D3(BJ) relaxations of a neutral species, with its vibrations, and its single points in four functionals and with spin–orbit coupling, and its ions at that structure, its Hartree–Fock orbitals and its dipole in small fields, in PySCF (24 atoms): 1,168 s on 8 vCPUs (AMD EPYC).", "ωB97X-D3(BJ) single points of a neutral and its cation, with the neutral's Hartree–Fock orbitals and G0W0 levels, in PySCF (24 atoms): 273 s on 8 vCPUs (Intel Xeon)."]}